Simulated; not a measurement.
{"formula": "Hg2CdSe3", "space_group": "Cc", "property": "point defect", "of": {"defect": "Hg vacancy", "site": ["Hg", "4a", 0.001, 0.0832, 0.0008]}, "method": {"name": "HSE06 supercell at one k-point, with the atoms held where r²SCAN+rVV10 left them after a search in PBEsol, and corrected for its size", "program": "VASP 6.6.1, with our DFT code for the band gap and the permittivities, and pydefect 0.10.1 for the correction", "known_error": "This sort of defect wasn't checked systematically, but donors' levels deeper than 0.1 eV were 0.3 eV from measured ones on average, and anion vacancies' 0.5 eV; those tests had no host whose gap r²SCAN closes."}, "notes": ["At a charge of 0 or above, the vacancy's holes can bond the anions around it in many ways. So further starting structures brought those anions together, or moved one towards the empty site. The most promising new structures, if any, were also relaxed in r²SCAN+rVV10, and count where it finds them clearly lower. A still lower one isn't ruled out.", "Only the nearest neighbours are listed, so longer bonds may be left out."], "caution": "Some of these results are doubtful; see the notes after them.", "structure": {"cell": {"a": 7.507, "b": 13.003, "c": 7.514, "beta": 109.53}, "sites": [["Hg", "4a", 0.001, 0.0832, 0.0008], ["Hg", "4a", 0, 0.2505, 0.5], ["Cd", "4a", 0.5001, 0.0833, 0.4993], ["Se", "4a", 0.3737, 0.4163, 0.1246], ["Se", "4a", 0.377, 0.082, 0.1266], ["Se", "4a", 0.3762, 0.249, 0.6243]], "relaxed_in": "r²SCAN+rVV10", "starting_structure": "a calculated one from the Alexandria database"}, "values": {"host_band_gap_eV": 0.37, "stable_charges": [2, 0], "further_charges_may_be_stable": true, "transition_levels": [{"charges": "+2/0", "above_valence_band_eV": 0.31, "below_conduction_band_eV": 0.07}]}, "ground_state": {"method": "r²SCAN+rVV10", "program": "our DFT code", "energy_above_hull_meV_per_atom": 20, "magnetic_order": "none"}, "notes_on_the_results": {"notes": ["Charges from +2 to −2 were calculated, in a supercell of 48 atoms whose images lie 11.5 Å apart. There, at one mean-value k-point, away from Γ, VASP relaxed 33 defect structures with PBEsol, and then, with r²SCAN+rVV10, the best at each charge that the defect held. A relaxation stops, often at its first step in the second functional, once it is predicted to gain under 4 meV more in the first or 8 meV in the second, and that gain is counted. One that runs out of steps may have up to 50 meV left. The size correction (after Kumagai and Oba) uses a static permittivity taken as 17.1 to 18.0 by axis. In our DFT code's perturbation theory with r²SCAN a polar vibration is too near zero in frequency to fix the permittivity, and that vibration is taken as real and very soft. That functional gives this crystal next to no gap, so the permittivity is a rough one, from a coarse k-mesh that avoids the points of high symmetry. Of two sites it is on the one that is lowest at a charge of −2, by 0.00 eV in PBEsol. Its other charges were started only there, and on another site its levels may differ.", "VASP then ran HSE06 on three of the defect's structures and on the perfect cell, with the atoms held. Those are the states that were stable in r²SCAN or might become so, and the hybrid hasn't tested any other charge. The valence-band top is the perfect cell's highest level, moved by r²SCAN's step from its k-point to the true top, and the gap of 0.4 eV is HSE06's by our DFT code. Spin–orbit coupling is left out, and may narrow that gap by up to a few tenths of an eV.", "As the Fermi level rises through the gap, the defect's charge goes from +2 to 0. (+2/0) lies 0.31 eV above the valence-band top and 0.07 eV below the conduction-band bottom. It takes more than one electron at once, but there the charge +1 lies 0.06 eV higher by a hydrogen-like estimate, so near that a negative U isn't shown. No negative state was found to be stable in the gap (though the crossing (0/−2) lies only 0.07 eV inside the conduction band).", "Counting from the valence-band top, the study from r²SCAN+rVV10's energies, in the same gap, has (+2/0) at 0.14 eV; (0/−2) at 0.27 eV.", "At a charge of 0, one Se atom nearby moves 1.0 Å towards the site, and then has 1 Se at 2.41 Å, 1 Hg at 2.69 Å and 1 Cd at 2.71 Å, while one other Se atom moves 0.9 Å towards the site. At a charge of +2, one Se atom nearby moves 2.2 Å, into the empty site, and then has 2 Se at 2.38 Å.", "In r²SCAN+rVV10 the crystal's bands meet or nearly do, so its step to the valence-band top is rough.", "The remaining notes are on the crystal's structure and ground state.", "The ground state's bands, in r²SCAN+rVV10, touch or overlap only slightly, and that functional can close a real gap."]}, "run_times": {"this_property": ["Our DFT code, r²SCAN single point (12 atoms, 3×3×3 k-mesh): 10 s on 4 vCPUs (AMD EPYC 9R45).", "Our DFT code, r²SCAN single point (12 atoms, 294 k-points): 44 s on 16 vCPUs (AMD EPYC).", "Our DFT code, r²SCAN single point with band energies, 2 runs (12 atoms, 135 k-points): 25 s (bands at 5 k-points) and 50 s (bands at 211 k-points) on 16 vCPUs (AMD EPYC).", "Our DFT code, r²SCAN single point with band energies (12 atoms, 4×4×4 k-mesh, bands at 4 k-points): 35 s on 4 vCPUs (AMD EPYC).", "Our DFT code, HSE06 single point (12 atoms, 48 k-points): 2.4 min on 32 vCPUs (Intel Xeon).", "Our DFT code, HSE06 single point with band energies, 2 runs (12 atoms, 48 k-points, bands at 5 k-points): 2.7 to 3.0 min each on 32 vCPUs (AMD EPYC).", "Our DFT code, r²SCAN DFPT permittivity and Born charges with their ground state (12 atoms, 3×3×3 k-mesh): 5.4 min on 16 vCPUs (AMD EPYC).", "Our DFT code, r²SCAN DFPT Γ-point phonons with their ground state (12 atoms, 3×3×3 k-mesh): 40 min on 16 vCPUs (AMD EPYC).", "pydefect, finite-size charge corrections, 25 runs: 2 to 3 s each on 4 vCPUs, summing to 56 s.", "Its runs, timed or not, include those on the perfect crystal, and the semilocal search for the defect's structures."]}}